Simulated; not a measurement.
{"formula": "NH4HCO3", "space_group": "Pccn", "property": "relaxed structure and formation energy", "method": {"name": "r²SCAN+rVV10", "program": "dft", "known_error": "On molecular and organic crystals with hydrogen in our tests, none with a Hubbard U, it put 14 formation energies 0.1 eV per atom below their measured enthalpies, and made volumes 5% too small, on average. Its competing phases and elements may have used any of our builds. Put on one zero, their energies agreed within 0.13 meV per atom in nine of ten, but about one magnetic run in fifty ended in another state."}, "notes": ["The hull is built from a list of measured and predicted phases of these elements, in the same method. Most of those were relaxed by a learned potential and then loosely by DFT, which in a few left the potential's cell as it was.", "The formation energy leaves out zero-point energy, which matters with so much hydrogen, and in our tests those of compounds rich in N–H bonds lay 0.06 to 0.19 eV per atom below their measured enthalpies.", "The cohesive energy is relative to free atoms, and not to free molecules.", "A label such as H1 counts that element's sites, in the structure's order.", "The formation energy is relative to graphite, H₂ molecules, O₂ molecules and N₂ molecules.", "Our list of phases has no other structure of this formula, so none was compared.", "In a crystal of molecules, the gap in r²SCAN+rVV10 was typically 35 to 45% narrower than by G₀W₀ in our tests."], "structure": {"cell": {"a": 6.93, "b": 10.649, "c": 8.657}, "sites": [["C", "8e", 0.0084, 0.2453, 0.1582], ["H", "8e", 0.0259, 0.7296, 0.1212], ["H", "8e", 0.1248, 0.5298, 0.8684], ["H", "8e", 0.1629, 0.5589, 0.4522], ["H", "8e", 0.1892, 0.0696, 0.8402], ["H", "8e", 0.197, 0.0651, 0.5123], ["O", "8e", 0.0165, 0.6923, 0.4709], ["O", "8e", 0.0415, 0.6775, 0.2186], ["O", "8e", 0.0739, 0.1448, 0.6762], ["N", "8e", 0.2424, 0.012, 0.4192]], "relaxed_in": "r²SCAN+rVV10", "before_relaxation": {"source": "a measured one from the Crystallography Open Database", "space_group": "Pccn", "cell": {"a": 7.255, "b": 10.709, "c": 8.746}, "sites": [["C", "8e", 0.0088, 0.247, 0.1566], ["H", "8e", 0.014, 0.73, 0.135], ["H", "8e", 0.151, 0.528, 0.875], ["H", "8e", 0.176, 0.551, 0.445], ["H", "8e", 0.2, 0.057, 0.849], ["H", "8e", 0.207, 0.051, 0.498], ["O", "8e", 0.0149, 0.6907, 0.4675], ["O", "8e", 0.0351, 0.6812, 0.2189], ["O", "8e", 0.0677, 0.1434, 0.6711], ["N", "8e", 0.2456, 0.012, 0.4152]]}}, "values": {"formation_energy_eV_per_atom": -0.965, "energy_above_hull_meV_per_atom": 0, "cohesive_energy_eV_per_atom": 4.24, "band_gap_eV": 5.88, "gap_is_direct": true, "least_direct_gap_eV": 5.88, "density_g_per_cm3": 1.64, "volume_Å3_per_atom": 7.99, "magnetic_order": "none", "dimensions_of_bonding": 0, "is_polar": false, "nearest_neighbours_Å": {"H–O": 1.02, "H–N": 1.03, "C–O": 1.26}, "neighbours": {"C": "3 O (1 at 1.26, 1 at 1.27 and 1 at 1.33 Å)", "H1": "1 O at 1.02 Å, facing 1 O at 1.55 Å (O–H···O 176°)", "H2, H3, H4 and H5": "1 N at 1.03 to 1.04 Å, facing 1 O at 1.75 to 1.88 Å (N–H···O 162 to 170°)", "O1 and O3": "1 C at 1.26 to 1.27 Å", "O2": "1 H at 1.02 Å and 1 C at 1.33 Å", "N": "4 H (3 at 1.03 and 1 at 1.04 Å)"}, "lowest_mixture_of_other_formulas": [{"formula": "(NH4)4(CO3)(HCO3)2·H2O", "space_group": "Fmm2", "share_of_atoms": 0.925, "formation_energy_eV_per_atom": -0.915, "structure_is_from": "the Materials Project"}, {"formula": "CO2", "space_group": "Pa-3", "share_of_atoms": 0.075, "formation_energy_eV_per_atom": -1.384, "structure_is_from": "the Materials Project"}], "energy_above_that_mixture_meV_per_atom": -15}, "measured": ["Measured at an unlisted temperature: a = 7.255 Å, b = 10.709 Å and c = 8.746 Å (Tschermaks Mineralogische und Petrographische Mitteilungen 29, 67, 1981; COD 9009605). The relaxed volume is 6.0% smaller. In the measured cell, the relaxed fractional coordinates put every atom but H within 0.07 Å of its measured place, and every H within 0.21 Å. A measured place of H is often rough, above all where it was found with X-rays, which hardly see H and put it too near the atom that it is bonded to.", "Measured: density 1.57 g/cm³ (298 K).", "Measured: density 1.522 g/cm³ (orthorhombic, single crystal).", "Measured: density 1.58 g/cm³ (289 K, specific gravity 60/60 F).", "Measured: formation enthalpy -849.4 kJ/mol (298 K).", "Measured: volume 8.49 Å³/atom (diffraction)."], "notes_on_the_results": {"notes": ["DFT reaches this structure both by itself and after a learned potential has taken the relaxation's first steps. No distortion of lower symmetry was looked for, except any that an order of spins or orbitals brings, so the crystal may be unstable against one.", "Its volume ends 6% smaller than in the measured structure from which it began. The calculation leaves out thermal and zero-point expansion.", "The strongest bonds, judged by their lengths, form separate HCO₃ and NH₄ groups, and the shortest contact between those is H–O at 1.55 Å. That joins two of one kind of part, and not parts of different kinds. Between atoms other than H it is O–O at 2.56 Å.", "The relaxed crystal is itself among the listed phases, one from the Materials Project, and the Materials Project or the COD lists a sample in its space group.", "No moments survive from a start with parallel spins.", "The band gap is direct, at Γ."]}, "run_times": {"relaxation_and_ground_state": ["The learned potential PET-MAD, first guess at the structure, which DFT may not use (80 atoms): 32 s on 4 vCPUs (Intel Xeon).", "r²SCAN+rVV10 single point, 2 runs (80 atoms, 16 k-points, spin-polarised): 34 to 45 s each on 16 vCPUs (Intel Xeon).", "r²SCAN+rVV10 relaxation, 4 runs (80 atoms): from 9 s (12 k-points, 4 steps) to 40 s (12 k-points, 9 steps) on 16 vCPUs, summing to 91 s.", "r²SCAN+rVV10 single point with band energies, 2 runs (80 atoms, 16 k-points): 9 s (bands at 18 k-points) and 13 s (bands at 38 k-points) on 16 vCPUs (AMD EPYC).", "Together these used 53 vCPU-minutes."]}}